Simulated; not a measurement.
{"formula": "SrRhCu2", "space_group": "R-3m", "property": "Bader charges", "method": {"name": "r²SCAN, with Bader's analysis of the density", "program": "our DFT code", "known_error": "In our tests on over 100 crystals, our DFT code's and VASP's mean charges of an element differed by 0.01 e in the median, and by about 0.3 e at most, in perchlorates, where our DFT code's match a calculation with all the electrons."}, "notes": ["A Bader charge is not an oxidation state: in a salt it's usually smaller, and in an alloy it also counts how the atoms share the space.", "Our own script averages the atoms' charges, and gives any maximum of the density on a bond between two like atoms of a non-metal or metalloid to those atoms.", "Electrons between the atoms, as in an electride, count as an atom's unless the density has a maximum there."], "values": {"mean_charges_e": {"Sr": 1.39, "Rh": -0.86, "Cu": -0.27}, "mean_basin_volumes_Å3": {"Sr": 20.3, "Rh": 25.5, "Cu": 17.1}}, "structure": {"cell": {"a": 4.245, "c": 15.38}, "sites": [["Sr", "3a", 0, 0, 0], ["Rh", "3b", 0, 0, 0.5], ["Cu", "6c", 0, 0, 0.19]], "relaxed_in": "r²SCAN", "starting_structure": "a calculated one from the Alexandria database"}, "ground_state": {"method": "r²SCAN", "program": "our DFT code", "energy_above_hull_meV_per_atom": 40, "magnetic_order": "none"}, "run_times": {"this_property": ["Our DFT code, r²SCAN single point with Bader charges (4 atoms, 3,125 k-points): 25 s on 4 vCPUs (AMD EPYC)."]}}